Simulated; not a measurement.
{"formula": "TaCoGe", "space_group": "Pnma", "property": "orbital make-up of the electronic states", "method": {"name": "r²SCAN, with Löwdin's projections of the states", "program": "our DFT code", "known_error": "In our tests on 61 crystals, our DFT code and VASP agreed within 0.05 eV on a centre and 1 point on a share nine times in ten, but another choice of orbitals often changes a share by 10 to 60% of itself, and typically moves a centre by 0.1 eV, or by 0.3 for an early metal's d and 0.7 for a metal's p."}, "notes": ["Our DFT code projects the states on free atoms' orbitals, made orthogonal by Löwdin's method, and our own script averages over energy, so counts and shares are approximate.", "A shell's centre is the mean energy of the middle 80% of its filled states, over all its element's atoms, and its marks are the means around their 10% and 90% points. Its count includes its share of the bonds, so a formally empty shell has one too.", "Energies are from the Fermi level, and states are counted down to −12 eV, or −17 for Ta 5d, Ge 4s and Ge 4p. A shell may have gaps between its marks, so its centre is a mean and needn't be a level. Weight in a distant band can pull a mark far out, and the centre too.", "Densities of states are of both spins, and are converged to about 5%, except beside narrow peaks and in dips. Those at the Fermi level are averaged over about 0.1 eV, so beside a steep edge they take in its tail.", "The rest of the states lies in shells that aren't named, such as most elements' outer s, or in no orbital, as between the atoms. Most metals' empty p shells aren't projected on, so their neighbours' counts and shares take in part of that weight.", "These states are calculated without spin–orbit coupling, which would split Ta 5d.", "The remaining notes are on the crystal's structure and ground state.", "A real form can lie above another if it is made at high pressure or temperature. DFT can also misrank two forms, as r²SCAN puts rutile above anatase, and hcp Co above bcc.", "r²SCAN puts the magnetic metals Cr, Fe and Co too low in energy beside many of their compounds, so one that has been made can seem unstable, most of all where that element is among its competing phases."], "structure": {"cell": {"a": 6.278, "b": 3.718, "c": 7.081}, "sites": [["Ta", "4c", 0.0205, 0.25, 0.1832], ["Co", "4c", 0.1394, 0.25, 0.5634], ["Ge", "4c", 0.2695, 0.25, 0.8819]], "relaxed_in": "r²SCAN", "starting_structure": "a calculated one from the Materials Project"}, "values": {"filled_shells": {"Ta 5d": {"electrons_per_atom": 4.1, "centre_eV": -2.95, "lower_mark_eV": -7.1, "upper_mark_eV": -0.7}, "Co 3d": {"electrons_per_atom": 8.0, "centre_eV": -1.97, "lower_mark_eV": -4.1, "upper_mark_eV": -0.7}, "Ge 4s": {"electrons_per_atom": 1.3, "centre_eV": -10.22, "lower_mark_eV": -11.5, "upper_mark_eV": -6.7}, "Ge 4p": {"electrons_per_atom": 3.1, "centre_eV": -4.38, "lower_mark_eV": -6.6, "upper_mark_eV": -2.0}}, "states_at_the_fermi_level_per_eV_per_atom": 0.22, "mean_states_per_eV_per_atom_in_ranges_from_the_fermi_level": {"−1.5 to 0 eV": 0.98, "−0.3 to 0 eV": 0.45, "0 to 0.3 eV": 0.25, "0 to 1.5 eV": 0.54}, "shares_at_the_fermi_level_percent": {"Co 3d": 59, "Ta 5d": 34, "Ge 4p": 5, "the rest": 2}, "states_at_the_fermi_level_per_eV_per_atom_of_its_element": {"Ta 5d": 0.22, "Co 3d": 0.4, "Ge 4s": 0.001, "Ge 4p": 0.03}}, "ground_state": {"method": "r²SCAN", "program": "our DFT code", "energy_above_hull_meV_per_atom": 111, "magnetic_order": "none"}, "notes_on_the_results": {"notes": ["Within 1.5 eV of the Fermi level the density of states, per eV and atom and averaged over about 0.1 eV, is highest (1.73) at −1.35 eV. It stays above half of that from −2.88 to −0.88 eV. Within 1.5 eV of the Fermi level it is lowest (0.18) at +0.10 eV.", "The remaining notes are on the crystal's structure and ground state.", "The crystal lies 111 meV per atom above another structure of this formula, one from Alexandria in space group F-43m."]}, "run_times": {"this_property": ["Our DFT code, r²SCAN single point with density of states (12 atoms, 300 k-points, 1,980-point k-mesh for the density of states): 21 s on 16 vCPUs (AMD EPYC)."]}}